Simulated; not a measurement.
{"formula": "Hf4AuSiC2", "space_group": "P-6m2", "property": "electric field gradients and quadrupole couplings", "method": {"name": "r²SCAN", "program": "dft", "known_error": "These runs use's own PAW data, which differ from the ground state's."}, "notes": ["The gradients are for atoms at rest. Vzz is the tensor's principal value of largest size. A coupling is the size of eQVzz/h, for the isotope's tabulated quadrupole moment Q (Stone, IAEA, INDC(NDS)-0833, 2021). A site's number counts its element's sites in the structure's order.", "Spin–orbit coupling is left out, which can move the gradients at and beside Hf and Au. In our tests it moved some heavy elements' by next to nothing, and Bi's in Bi₂Se₃ by over half."], "caution": "Some of these results are doubtful; see the notes after them.", "structure": {"cell": {"a": 3.281, "c": 13.671}, "sites": [["Hf", "2g", 0, 0, 0.3491], ["Hf", "2h", "1/3", "2/3", 0.1631], ["Au", "1a", 0, 0, 0], ["Si", "1d", "1/3", "2/3", 0.5], ["C", "2i", "2/3", "1/3", 0.2567]], "relaxed_in": "r²SCAN", "starting_structure": "a calculated one from the Open Quantum Materials Database"}, "values": {"sites": {"Hf1": {"Vzz_1e21_V_per_m2": 2.57, "asymmetry": 0.0, "isotope": "177Hf", "quadrupole_coupling_size_MHz": 209, "highest_NQR_line_MHz": 44.9}, "Hf2": {"Vzz_1e21_V_per_m2": 4.1, "asymmetry": 0.0, "isotope": "177Hf", "quadrupole_coupling_size_MHz": 334, "highest_NQR_line_MHz": 71.5}, "Au": {"Vzz_1e21_V_per_m2": -44.2, "asymmetry": 0.0, "Vzz_axis": "along c", "isotope": "197Au", "quadrupole_coupling_size_MHz": 585, "highest_NQR_line_MHz": 293}, "Si": {"Vzz_1e21_V_per_m2": -8.2, "asymmetry": 0.0}, "C": {"Vzz_1e21_V_per_m2": 0.1, "asymmetry": 0.0}}}, "ground_state": {"method": "r²SCAN", "program": "dft", "energy_above_hull_meV_per_atom": 99, "magnetic_order": "none"}, "notes_on_the_results": {"notes": ["By Löwdin's projections in the DFT code, Au's d orbitals hold 9.55 electrons, and dxy + dx²−y² − (dxz + dyz)/2 − dz² is +0.09, with z along the axis of Vzz. These counts move charge from anions to cations, so they compare only between sites with like neighbours, and to about 0.03 electron. A positive imbalance makes Vzz more positive, but uneven p orbitals, which aren't counted, often outweigh it.", "The gradient at Au is less sure than the known error says. Those of linear gold(I) were 11 to 38% too small, and those of square-planar gold(III) up to 1.9 mm/s off, most of all where the measured one is near zero.", "At Hf1, Hf2, Si and C, a coarser mesh of k-points may change the gradient by up to a quarter, or by 0.04 × 10²¹ V/m² where it is small."]}, "run_times": {"this_property": ["r²SCAN single point with electric field gradients (8 atoms, 3,750 k-points): 3.1 min on 4 vCPUs (Intel Xeon).", "r²SCAN single point with electric field gradients on a coarser k-mesh as a check (8 atoms, 1,805 k-points): 29 s on 4 vCPUs (Intel Xeon).", "r²SCAN single point (8 atoms, 900 k-points): 42 s on 4 vCPUs (Intel Xeon).", "Together these used 17 vCPU-minutes."]}}